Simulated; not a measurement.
{"formula": "CoSc2SnO6", "space_group": "R3", "property": "Mössbauer parameters", "of": {"nucleus": "119Sn"}, "method": {"name": "r²SCAN", "program": "dft", "known_error": "In our tests its isomer shifts missed 27 measured ones by 0.12 mm/s on average, and its splittings were typically a quarter off, and too large for tin(II)."}, "notes": ["The parameters are for atoms at rest. Velocities are for the γ ray of 23.87 keV. They are calculated without the U, on the structure and in the magnetic order that r²SCAN+U gave. The splitting has the sign of eQVzz, for the excited level's tabulated quadrupole moment Q of −132 mb (Stone, IAEA, INDC(NDS)-0833, 2021).", "The hyperfine field rests on the calculated magnetic order, leaves out its orbital and dipolar parts, and isn't given as a value. At Sb in Pd₂MnSb it was 15% too large (Phys. Rev. C 13, OSTI 7362589).", "The isomer shift is against CaSnO₃ or SnO₂, from the density at the nucleus by a straight line that is fitted to the measured shifts of 27 sites. How well it ranks similar crystals hasn't been tested.", "Spin–orbit coupling is left out, which can move the gradients at and beside Sn. In our tests it moved some heavy elements' by next to nothing, and Bi's in Bi₂Se₃ by over half.", "The gradients are those of the magnetic state, whose order, uneven filling of the orbitals or slight distortion can give a site a gradient or an asymmetry that the structure's symmetry forbids.", "The remaining notes are on the crystal's structure and ground state.", "In our tests on oxides, the gap in r²SCAN with a U missed measured ones by 0.5 eV on average, and was about as often too wide as too narrow.", "r²SCAN+U can choose the wrong magnetic order, or give one to a crystal that really has none."], "caution": "The crystal's structure or ground state is in some doubt; see the notes after the results.", "values": {"sites": {"Sn": {"isomer_shift_mm_per_s": 0.23, "quadrupole_splitting_mm_per_s": -0.23, "Vzz_1e21_V_per_m2": 2.73, "asymmetry": 0, "Vzz_axis": "along c", "contact_hyperfine_field_T": null}}}, "structure": {"cell": {"a": 5.306, "c": 14.249}, "sites": [["Co", "3a", 0, 0, 0], ["Sc", "3a", 0, 0, 0.2145], ["Sc", "3a", 0, 0, 0.7143], ["Sn", "3a", 0, 0, 0.5064], ["O", "9b", 0.0072, 0.3091, 0.1094], ["O", "9b", 0.0387, 0.6692, 0.274]], "relaxed_in": "r²SCAN+U (U = 2.3 eV on Co)", "starting_structure": "a calculated one from the Alexandria database"}, "ground_state": {"method": "r²SCAN+U", "program": "dft", "energy_above_hull_meV_per_atom": 44, "magnetic_order": "antiferromagnetic"}, "notes_on_the_results": {"notes": ["At Sn the calculation gives a contact hyperfine field of size 0.3 T.", "By Löwdin's projections, Sn's valence shell holds 0.83 s and 1.52 p electrons, of which the p orbital along the axis of Vzz holds 0.50 electrons, and the two across it 0.51 each on average. These counts move charge from anions to cations, so they compare only between sites with like neighbours, and to about 0.03 electron. In our tests an imbalance of under 0.2 electron followed the gradient poorly. In a few test crystals an s electron was worth about +3.6 mm/s of shift, and a p electron −0.4.", "The remaining notes are on the crystal's structure and ground state.", "The electrons with a U may settle in several states, and this is the lowest that a search found in this cell."]}, "run_times": {"this_property": ["r²SCAN single point (20 atoms, 49 k-points, spin-polarised): 33 s on 4 vCPUs (AMD EPYC).", "r²SCAN single point, 2 runs (20 atoms, 196 k-points, spin-polarised): 30 to 37 s each on 16 vCPUs (AMD EPYC).", "r²SCAN single point with electric field gradients (20 atoms, 196 k-points, spin-polarised): 29 s on 16 vCPUs (AMD EPYC).", "Together these used 28 vCPU-minutes."]}}